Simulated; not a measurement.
{"formula": "ScPO4·2H2O", "space_group": "P2_1/c", "property": "electric field gradients and quadrupole couplings", "method": {"name": "r²SCAN", "program": "dft", "known_error": "In our tests on 74 crystals, 83 quadrupole couplings of various elements lay typically 10% from the measured ones, and within 25% four times in five, though small ones can be far off."}, "notes": ["The gradients are for atoms at rest. Vzz is the tensor's principal value of largest size. A coupling is the size of eQVzz/h, for the isotope's tabulated quadrupole moment Q (Stone, IAEA, INDC(NDS)-0833, 2021). A site's number counts its element's sites in the structure's order.", "Our tests had no ²H. Where water or a CH₃, NH₃ or NH₄ group turns, a measured coupling is an average, and can be far smaller.", "The remaining notes are on the crystal's structure and ground state.", "The gap in r²SCAN is typically 20 to 30% too narrow, by our tests."], "caution": "Some of these results are doubtful; see the notes after them.", "structure": {"cell": {"a": 5.423, "b": 10.295, "c": 10.239, "beta": 119.6}, "sites": [["Sc", "4e", 0.1201, 0.1733, 0.2047], ["H", "4e", 0.0959, 0.0435, 0.7543], ["H", "4e", 0.3607, 0.1616, 0.5248], ["H", "4e", 0.3599, 0.5454, 0.2899], ["H", "4e", 0.412, 0.6897, 0.0226], ["P", "4e", 0.269, 0.6457, 0.6792], ["O", "4e", 0.0783, 0.6777, 0.747], ["O", "4e", 0.1454, 0.7046, 0.5212], ["O", "4e", 0.1601, 0.5475, 0.2639], ["O", "4e", 0.2935, 0.497, 0.6735], ["O", "4e", 0.4023, 0.1495, 0.4432], ["O", "4e", 0.4347, 0.2046, 0.7188]], "relaxed_in": "r²SCAN", "starting_structure": "a measured one from the Crystallography Open Database"}, "values": {"sites": {"Sc": {"Vzz_1e21_V_per_m2": 0.93, "asymmetry": 0.88, "Vzz_axis": "at 57° to its shortest bond (to O)", "isotope": "45Sc", "quadrupole_coupling_size_MHz": 4.96, "highest_NQR_line_MHz": 0.975}, "H1": {"Vzz_1e21_V_per_m2": 3.11, "asymmetry": 0.16, "isotope": "2H", "quadrupole_coupling_size_MHz": 0.215, "highest_NQR_line_MHz": 0.17}, "H2": {"Vzz_1e21_V_per_m2": 3.65, "asymmetry": 0.12, "isotope": "2H", "quadrupole_coupling_size_MHz": 0.253, "highest_NQR_line_MHz": 0.197}, "H3": {"Vzz_1e21_V_per_m2": 3.41, "asymmetry": 0.14, "isotope": "2H", "quadrupole_coupling_size_MHz": 0.236, "highest_NQR_line_MHz": 0.185}, "H4": {"Vzz_1e21_V_per_m2": 3.46, "asymmetry": 0.15, "isotope": "2H", "quadrupole_coupling_size_MHz": 0.239, "highest_NQR_line_MHz": 0.188}, "P": {"Vzz_1e21_V_per_m2": 0.31, "asymmetry": 0.74}, "O1": {"Vzz_1e21_V_per_m2": 8.9, "asymmetry": 0.26, "isotope": "17O", "quadrupole_coupling_size_MHz": 5.51, "highest_NQR_line_MHz": 1.63}, "O2": {"Vzz_1e21_V_per_m2": 8.8, "asymmetry": 0.16, "isotope": "17O", "quadrupole_coupling_size_MHz": 5.45, "highest_NQR_line_MHz": 1.63}, "O3": {"Vzz_1e21_V_per_m2": -13.3, "asymmetry": 0.71, "isotope": "17O", "quadrupole_coupling_size_MHz": 8.21, "highest_NQR_line_MHz": 2.28}, "O4": {"Vzz_1e21_V_per_m2": 8.95, "asymmetry": 0.3, "isotope": "17O", "quadrupole_coupling_size_MHz": 5.54, "highest_NQR_line_MHz": 1.63}, "O5": {"Vzz_1e21_V_per_m2": -14.1, "asymmetry": 0.72, "isotope": "17O", "quadrupole_coupling_size_MHz": 8.73, "highest_NQR_line_MHz": 2.42}, "O6": {"Vzz_1e21_V_per_m2": 8.8, "asymmetry": 0.11, "isotope": "17O", "quadrupole_coupling_size_MHz": 5.45, "highest_NQR_line_MHz": 1.63}}}, "ground_state": {"method": "r²SCAN", "program": "dft", "energy_above_hull_meV_per_atom": 3, "magnetic_order": "none"}, "notes_on_the_results": {"notes": ["Where the asymmetry is near 1, Vzz's sign and axis say little."]}, "run_times": {"this_property": ["r²SCAN single point with electric field gradients (48 atoms, 84 k-points): 15 s on 16 vCPUs (AMD EPYC)."]}}